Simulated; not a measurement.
{"formula": "C12H16AuS8", "space_group": "P1", "property": "Bader charges", "method": {"name": "r²SCAN+rVV10, with Bader's analysis of the density", "program": "our DFT code", "known_error": "In our tests on over 100 crystals, our DFT code's and VASP's mean charges of an element differed by 0.01 e in the median, and by about 0.3 e at most, in perchlorates, where our DFT code's match a calculation with all the electrons."}, "notes": ["Sites are numbered by element in the order of the structure's list, and are given only where an element's atoms differ by 0.05 e or more.", "A Bader charge is not an oxidation state: in a salt it's usually smaller, and in an alloy it also counts how the atoms share the space.", "Our own script averages the atoms' charges, and gives any maximum of the density on a bond between two like atoms of a non-metal or metalloid to those atoms.", "Electrons between the atoms, as in an electride, count as an atom's unless the density has a maximum there.", "The values leave out spin–orbit coupling."], "structure": {"cell": {"a": 6.847, "b": 7.673, "c": 9.256, "alpha": 71.81, "beta": 74.62, "gamma": 74.18}, "sites": [["Au", "1a", -0.0011, -0.001, -0.0007], ["C", "1a", 0.0761, 0.1768, 0.6335], ["C", "1a", 0.1697, 0.443, 0.1676], ["C", "1a", 0.2116, 0.3867, 0.3316], ["C", "1a", 0.2622, 0.1677, 0.6676], ["C", "1a", 0.4251, 0.2645, 0.3456], ["C", "1a", 0.4229, 0.5751, 0.7573], ["C", "1a", 0.5991, 0.3499, 0.2287], ["C", "1a", 0.6164, 0.6153, 0.6364], ["C", "1a", 0.7381, 0.823, 0.3293], ["C", "1a", 0.7345, 0.7218, 0.6852], ["C", "1a", 0.8007, 0.6147, 0.8397], ["C", "1a", 0.9161, 0.8311, 0.3662], ["H", "1a", 0.0076, 0.512, 0.1664], ["H", "1a", 0.1919, 0.5114, 0.3715], ["H", "1a", 0.2053, 0.3214, 0.1204], ["H", "1a", 0.2636, 0.5433, 0.0925], ["H", "1a", 0.3314, 0.7023, 0.7912], ["H", "1a", 0.3264, 0.5201, 0.7127], ["H", "1a", 0.4306, 0.1264, 0.3326], ["H", "1a", 0.4678, 0.4687, 0.8593], ["H", "1a", 0.5898, 0.3518, 0.1124], ["H", "1a", 0.5895, 0.4926, 0.2335], ["H", "1a", 0.6399, 0.86, 0.6924], ["H", "1a", 0.6666, 0.6223, 0.9342], ["H", "1a", 0.7499, 0.2647, 0.2504], ["H", "1a", 0.7168, 0.4844, 0.615], ["H", "1a", 0.9124, 0.6776, 0.8604], ["H", "1a", 0.8701, 0.4678, 0.842], ["S", "1a", 0.0109, 0.2597, 0.4515], ["S", "1a", 0.1216, 0.9111, 0.227], ["S", "1a", 0.3051, 0.0902, 0.8571], ["S", "1a", 0.482, 0.2301, 0.5358], ["S", "1a", 0.5229, 0.7474, 0.4579], ["S", "1a", 0.6977, 0.8971, 0.1393], ["S", "1a", 0.8706, 0.0986, 0.7734], ["S", "1a", 0.9757, 0.7597, 0.5499]], "relaxed_in": "r²SCAN+rVV10", "starting_structure": "a measured one from the Crystallography Open Database"}, "values": {"mean_charges_e": {"Au": 0.38, "C": -0.13, "H": 0.04, "S": 0.06}, "charges_of_unlike_sites_e": {"C1": -0.31, "C2": -0.03, "C3": -0.05, "C4": -0.31, "C5": -0.05, "C6": -0.03, "C7": -0.03, "C8": -0.05, "C9": -0.31, "C10": -0.06, "C11": -0.03, "C12": -0.31, "H1": 0.04, "H2": 0.07, "H3": 0.03, "H4": 0.03, "H5": 0.02, "H6": 0.04, "H7": 0.07, "H8": 0.03, "H9": 0.03, "H10": 0.04, "H11": 0.08, "H12": 0.03, "H13": 0.04, "H14": 0.08, "H15": 0.03, "H16": 0.03, "S1": 0.17, "S2": -0.03, "S3": -0.05, "S4": 0.16, "S5": 0.16, "S6": -0.04, "S7": -0.03, "S8": 0.16}, "mean_basin_volumes_Å3": {"Au": 23.7, "C": 9.2, "H": 6.4, "S": 24.7}}, "ground_state": {"method": "r²SCAN+rVV10", "program": "our DFT code", "energy_above_hull_meV_per_atom": 115, "magnetic_order": "none"}, "notes_on_the_results": {"notes": ["The remaining notes are on the crystal's structure and ground state.", "Its volume ends 6% smaller than in the measured structure from which it began. The calculation leaves out thermal and zero-point expansion.", "The ground state's Fermi level lies about 0.7 eV above a gap of about 0.7 eV, with 3 electrons between them for every 37 atoms, and about 0.4 eV below a gap of about 0.4 eV, with 1 hole between them for every 37 atoms."]}, "run_times": {"this_property": ["Our DFT code, r²SCAN+rVV10 single point with Bader charges (37 atoms, 240 k-points): 73 s on 16 vCPUs (AMD EPYC)."]}}